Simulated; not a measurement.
{"material": "GaN with Y on 33.3% of the cation sites, as a (0001) film at 0% biaxial strain", "series": ["GaN with 16 X on cation sites, in a cell of 48 formula units, as a film at 0% strain: the element X changes", "GaN with n Y on cation sites, in a cell of 48 formula units, as a film at 0% strain: the number n changes", "GaN with 16 Y on cation sites, in a cell of 48 formula units, as a film: the strain changes"], "method": "Plane-wave PAW DFT in our DFT code, with static nuclei, in a neutral periodic cell of 48 formula units, Ga32Y16N48. Structures were searched with the learned potential PET-MAD, which also proposed the steps, and relaxed on r²SCAN+rVV10's forces at the k-point (¼, ¼, ¼). Values in r²SCAN, PBEsol and LDA are each relaxed again in that functional, on its own lattice, and HSE06's are single points on the r²SCAN+rVV10 structures. Energies, gaps and charges are taken on four k-points that include Γ, after a search for lower electronic states, which also tries spin in the main method, and in the others if the gap is narrow. A gap is between the last filled and the first empty level there, a defect's included. The smooth cutoff is centred at 570 eV, or 510 eV in HSE06. The film is a bulk cell with no surfaces, whose plane is held at this strain from the same composition's stress-free wurtzite phase (positive is tensile). Its height is free. The cations are in one fixed quasi-random arrangement. Coordinations are Hoppe's effective ones, with their weighted bond lengths. The dopants' and vacancies' sites aren't searched again in the reversed state, so it can differ in energy. Uniform reversal is a climbing elastic band on which the columns of atoms along c are held in step. The atoms are otherwise free. A barrier is its top over the starting state. That top wasn't tested for a second unstable direction, so a lower way may lie beside it. The polarisation is half the charge that a reversal moves along c, by Berry phases. Those phases, and the images' and the reversed state's energies, are at (¼, ¼, ¼). The steepest slope is the field along c at which the band's own path would run downhill throughout. Nothing is relaxed in a field, so it only estimates the intrinsic coercive field. Real films switch by nuclei and moving walls, at lower fields. The free path holds no atoms, and its barrier depends on the cell's size. It was searched with PET-MAD, on which its way between the saddles rests. The other methods have only the saddle that is highest in the main one.", "known_errors": ["The checks against measurements give mean differences, for r²SCAN+rVV10 unless another method is named. Our marks were set beforehand. A value's is in brackets, and changes between compositions or stresses have to be within 50% of their size, with 80% going the right way.", "The polarisation, against the remanent one of AlScN, AlBN, AlYN, AlGdN, GaScN and ZnMgO films: 7% off on 15 values (mark 10%); the changes are 37% off; 6 of 6 go the right way. This met our marks.", "The steepest slope of a uniform reversal's energy against its polarisation, in stress-free cells, against alloy films' coercive fields: 4.0 times as large on 9 values (mark 50%). This missed our marks. In clamped AlScN it's 6 times. Films switch by nuclei and moving walls.", "That slope's relative changes, against those of coercive fields: the changes are 39% off; 12 of 14 go the right way. This met our marks.", "Barriers have no measured values. Other dopants weren't checked, nor the effects of vacancies.", "VASP's r²SCAN+rVV10 differs by 1% on 6 barriers (of 228 meV per formula unit on average).", "In undoped crystals, on 24 barriers (of 409 meV per formula unit on average), the differences from the RPA are 3% for r²SCAN+rVV10, 4% for r²SCAN, 8% for PBEsol, 4% for LDA and 2% for HSE06.", "The free path is searched twice, the second time harder, and the lower sound one is kept. ", "Our DFT code warns that the Berry phases' mesh is coarse, but 2×2×4 k-points changed 7 polarisations by 0.2% at most.", "Another quasi-random arrangement of the dopants changed 12 uniform barriers by 4% on average, and 19 meV per formula unit at most."], "starting_state": {"r²SCAN+rVV10": {"a_A": 3.398, "c_A": 5.298, "c_over_a": 1.559, "mean_u": 0.3899, "least_and_most_buckling_of_a_column_A": [0.31, 0.73], "volume_per_cation_site_A3": 26.48, "by_element": {"Ga": {"coordination": 3.9, "bond_A": 1.973, "bader_charge_e": 1.61}, "Y": {"coordination": 4.0, "bond_A": 2.232, "bader_charge_e": 1.98}, "N": {"coordination": 3.6, "bond_A": 2.021, "bader_charge_e": -1.74}}, "mean_stress_in_the_plane_GPa": 0.0}, "gap_eV": {"r²SCAN+rVV10": 2.26, "HSE06": 3.06}}, "uniform_reversal": {"by the layered hexagonal structure": {"motion": "Each buckled layer flattens, and buckles the other way.", "barrier_meV_per_formula_unit": {"r²SCAN+rVV10": 327.4, "r²SCAN": 322.8, "PBEsol": 306.0, "LDA": 321.8, "HSE06": 326.0}, "polarisation_uC_per_cm2": {"r²SCAN+rVV10": 106.1, "r²SCAN": 106.0, "PBEsol": 106.1, "LDA": 107.8}, "steepest_slope_as_a_field_there_and_back_MV_per_cm": {"r²SCAN+rVV10": [28.1, 28.3], "r²SCAN": [27.6, 28.2], "PBEsol": [26.0, 26.1], "LDA": [27.5, 27.6]}, "reversed_state's_energy_meV_per_formula_unit": {"r²SCAN+rVV10": 0.2, "r²SCAN": 0.5, "PBEsol": 0.3, "LDA": 0.1}, "r²SCAN+rVV10": {"anions'_mean_travel_against_the_cations_A": 1.164, "effective_charge_of_an_anion_over_that_travel_e": -3.01, "images": {"charge_switched_uC_per_cm2": [0.0, 1.5, 5.3, 16.9, 38.8, 68.8, 106.8, 143.8, 173.0, 193.8, 206.8, 210.8, 212.2], "energy_meV_per_formula_unit": [0.0, 1.6, 11.3, 50.3, 148.5, 268.6, 327.5, 271.5, 155.1, 59.2, 12.6, 1.8, 0.2], "largest_force_left_eV_per_A": 0.06}}, "top": {"r²SCAN+rVV10": {"a_A": 3.398, "c_A": 5.182, "c_over_a": 1.525, "mean_u": 0.5007, "least_and_most_buckling_of_a_column_A": [-0.03, 0.04], "volume_per_cation_site_A3": 25.9, "by_element": {"Ga": {"coordination": 3.2, "bond_A": 1.894, "bader_charge_e": 1.62}, "Y": {"coordination": 4.1, "bond_A": 2.208, "bader_charge_e": 1.98}, "N": {"coordination": 2.9, "bond_A": 1.941, "bader_charge_e": -1.74}}, "mean_stress_in_the_plane_GPa": -12.3}, "gap_eV": {"r²SCAN+rVV10": 1.85, "HSE06": 2.66}}}}, "lowest_free_path_found": {"search": "PET-MAD relaxed 10 paths, towards 1 reversed state. The one that was kept, by its r²SCAN+rVV10 top, began as the route by the layered hexagonal structure, taken by single columns. It has 15 high summits in PET-MAD, of which r²SCAN+rVV10 refined 1.", "barrier_meV_per_formula_unit": {"r²SCAN+rVV10": 50.5, "r²SCAN": 45.6, "PBEsol": 48.3, "LDA": 52.2, "HSE06": 42.9}, "PET-MAD": {"deepest_well_on_the_way_under_both_polar_states_meV_per_formula_unit": 2}, "r²SCAN+rVV10": {"barrier_eV_per_cell": 2.42, "barrier_over_the_lowest_uniform_one": 0.15, "columns_at_the_top": {"under a fifth of the way": 9, "on their way": 1, "over four fifths of the way": 14}}, "top": {"r²SCAN+rVV10": {"a_A": 3.398, "c_A": 5.416, "c_over_a": 1.594, "mean_u": 0.5228, "least_and_most_buckling_of_a_column_A": [-0.8, 0.77], "volume_per_cation_site_A3": 27.07, "by_element": {"Ga": {"coordination": 3.9, "bond_A": 1.966, "bader_charge_e": 1.61}, "Y": {"coordination": 4.1, "bond_A": 2.25, "bader_charge_e": 2.0}, "N": {"coordination": 3.5, "bond_A": 2.016, "bader_charge_e": -1.74}}, "mean_stress_in_the_plane_GPa": 0.6}, "gap_eV": {"r²SCAN+rVV10": 2.03, "HSE06": 2.79}}}, "changes": {"from": "GaN with Y on 33.3% of the cation sites, stress-free", "the barrier to uniform reversal by the layered hexagonal structure, in meV per formula unit": {"r²SCAN+rVV10": 77.0, "r²SCAN": 66.5, "PBEsol": 80.4, "LDA": 88.5, "HSE06": 73.4, "methods_agree_on_the_sign": "yes"}, "the barrier on the lowest free path found, in meV per formula unit": {"r²SCAN+rVV10": -2.1, "r²SCAN": -1.8, "PBEsol": -2.8, "LDA": -3.5, "HSE06": -2.6, "methods_agree_on_the_sign": "too close to tell"}, "the polarisation that reverses by the layered hexagonal structure, in μC/cm²": {"r²SCAN+rVV10": 0.1, "r²SCAN": 0.1, "PBEsol": 0.1, "LDA": 0.0, "methods_agree_on_the_sign": "too close to tell"}}, "r²SCAN+rVV10_structure_at_the_top_by_the_layered_hexagonal_structure": {"cell_A": [[10.193, 0.0, 0.0], [0.0, 11.77, 0.0], [0.0, 0.0, 10.364]], "fractional_positions": {"Ga": "0.0030 0.0317 0.9706; 0.1610 0.2553 0.9630; 0.9994 0.1566 0.2575; 0.9902 0.0017 0.4718; 0.1560 0.2524 0.4803; 0.9857 0.1724 0.6853; 0.1490 0.4176 0.7087; 0.0001 0.6838 0.2092; 0.1598 0.9273 0.2376; 0.9816 0.4993 0.4677; 0.9918 0.6697 0.7248; 0.1593 0.9252 0.7123; 0.3316 0.1637 0.2228; 0.4963 0.3954 0.2372; 0.5133 0.2433 0.4872; 0.3353 0.4934 0.9718; 0.5052 0.7284 0.9591; 0.5088 0.9215 0.2266; 0.5138 0.7473 0.4861; 0.5117 0.9090 0.7146; 0.8358 0.2514 0.9862; 0.6696 0.1561 0.2253; 0.6773 0.9947 0.4823; 0.8239 0.2459 0.4586; 0.6801 0.1634 0.7308; 0.8376 0.4150 0.7139; 0.6592 0.4972 0.9845; 0.8389 0.9268 0.2156; 0.6725 0.4981 0.4671; 0.8280 0.7510 0.4772; 0.6863 0.6698 0.7182; 0.8438 0.9239 0.7211", "Y": "0.1553 0.4046 0.2254; 0.9951 0.4949 0.9618; 0.1679 0.7671 0.9695; 0.1519 0.7528 0.4700; 0.3376 0.9985 0.9799; 0.5041 0.2540 0.9808; 0.3456 0.0052 0.4667; 0.3233 0.1710 0.7220; 0.5176 0.4179 0.7212; 0.3398 0.6621 0.2215; 0.3340 0.4830 0.4746; 0.3342 0.6679 0.7205; 0.6692 0.9965 0.9614; 0.8250 0.4105 0.2276; 0.8306 0.7615 0.9622; 0.6720 0.6696 0.2303", "N": "0.9944 0.0013 0.2427; 0.1664 0.2208 0.2518; 0.9898 0.1659 0.4760; 0.1331 0.4125 0.4503; 0.0031 0.0108 0.7008; 0.1358 0.2619 0.6938; 0.9992 0.1889 0.9683; 0.1836 0.4098 0.9887; 0.9900 0.5284 0.2030; 0.1588 0.7639 0.2237; 0.9727 0.6548 0.4974; 0.1534 0.9343 0.4489; 0.9947 0.5010 0.7315; 0.1483 0.7647 0.7149; 0.0032 0.6707 0.9392; 0.1463 0.9447 0.0019; 0.3436 0.0016 0.2275; 0.4981 0.2362 0.2154; 0.3367 0.1922 0.4949; 0.5280 0.4010 0.4976; 0.3347 0.9809 0.7187; 0.5223 0.2350 0.7482; 0.3133 0.1765 0.9502; 0.4989 0.4323 0.9537; 0.3440 0.4771 0.2479; 0.5008 0.7701 0.2386; 0.3479 0.6722 0.4755; 0.5261 0.9075 0.4986; 0.3132 0.4840 0.6995; 0.5271 0.7456 0.7078; 0.3418 0.6521 0.9690; 0.4994 0.8821 0.9440; 0.6706 0.9948 0.2170; 0.8354 0.2275 0.2474; 0.6640 0.1547 0.4524; 0.8291 0.4110 0.4577; 0.6753 0.0026 0.7276; 0.8266 0.2542 0.6982; 0.6879 0.1699 0.0039; 0.8081 0.4071 0.9853; 0.6386 0.4874 0.2405; 0.8498 0.7711 0.2090; 0.6731 0.6631 0.4579; 0.8355 0.9122 0.4931; 0.6978 0.5146 0.7105; 0.8353 0.7603 0.7324; 0.6597 0.6524 0.9901; 0.8621 0.9406 0.9451"}}, "run_times": ["one route's r²SCAN+rVV10 relaxations and elastic bands in our DFT code, with starts and steps from PET-MAD (96 atoms): 1,141 s on 8 vCPUs (AMD EPYC).", "a search for paths with PET-MAD, and its r²SCAN+rVV10 saddles in our DFT code, 2 runs (96 atoms): 1,737 to 3,622 s each on 16 vCPUs (AMD EPYC, Intel Xeon).", "r²SCAN+rVV10 single points in our DFT code, with a search for lower electronic states and Bader charges (96 atoms): 1,720 s on 8 vCPUs (Intel Xeon).", "the phases, bands and saddle relaxed again in r²SCAN, in our DFT code, with steps from PET-MAD (96 atoms): 1,341 s on 8 vCPUs (Intel Xeon).", "r²SCAN single points in our DFT code, with a search for lower electronic states (96 atoms): 211 s on 8 vCPUs (AMD EPYC).", "the phases, bands and saddle relaxed again in PBEsol, in our DFT code, with steps from PET-MAD (96 atoms): 887 s on 8 vCPUs (Intel Xeon).", "PBEsol single points in our DFT code, with a search for lower electronic states (96 atoms): 108 s on 8 vCPUs (Intel Xeon).", "the phases, bands and saddle relaxed again in LDA, in our DFT code, with steps from PET-MAD (96 atoms): 750 s on 8 vCPUs (Intel Xeon).", "LDA single points in our DFT code, with a search for lower electronic states (96 atoms): 100 s on 8 vCPUs (AMD EPYC 9755).", "HSE06 single points in our DFT code, with a search for lower electronic states (96 atoms): 1,699 s on 16 vCPUs (Intel Xeon).", "r²SCAN+rVV10 single points in our DFT code, with a search for lower electronic states and Berry phases (96 atoms): 1,105 s on 8 vCPUs (Intel Xeon).", "r²SCAN single points in our DFT code, with a search for lower electronic states and Berry phases (96 atoms): 796 s on 8 vCPUs (Intel Xeon).", "PBEsol single points in our DFT code, with a search for lower electronic states and Berry phases (96 atoms): 159 s on 8 vCPUs (AMD EPYC).", "LDA single points in our DFT code, with a search for lower electronic states and Berry phases (96 atoms): 201 s on 8 vCPUs (Intel Xeon)."]}